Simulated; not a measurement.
{"formula": "C5H3AgO3", "space_group": "P2_1/c", "property": "band gap under pressure", "method": {"name": "r²SCAN+rVV10, from cells of slightly less and more volume with the shape and atoms relaxed, at 0 K", "program": "dft", "known_error": "In our tests of r²SCAN on nine mostly stiff crystals without moments, the gap's dE/d ln V was on average 1.0 eV from the measured one and its dE/dP 7 meV per GPa, though a soft crystal's error per GPa can be many times that."}, "notes": ["Its molecules, chains or layers are only weakly bound to one another, so the modulus, and any slope per GPa, is rough.", "The remaining notes are on the crystal's structure and ground state.", "r²SCAN+rVV10 puts Cu's and Ag's filled d levels too high, so such a compound's gap is typically 0.6 to 1.1 eV too narrow, and can close."], "structure": {"cell": {"a": 5.621, "b": 16.903, "c": 6.39, "beta": 125.81}, "sites": [["Ag", "4e", 0.1967, 0.0023, 0.3606], ["H", "4e", -0.0132, 0.7176, 0.881], ["H", "4e", 0.1372, 0.1295, 0.0479], ["H", "4e", 0.4601, 0.2113, 0.503], ["C", "4e", 0.1877, 0.6918, 0.0413], ["C", "4e", 0.3671, 0.1447, 0.1577], ["C", "4e", 0.4436, 0.6251, 0.4028], ["C", "4e", 0.4734, 0.5782, 0.6094], ["C", "4e", 0.4659, 0.6877, 0.1067], ["O", "4e", 0.1701, 0.6543, 0.2186], ["O", "4e", 0.2395, 0.5631, 0.5877], ["O", "4e", 0.271, 0.0562, 0.7085]], "relaxed_in": "r²SCAN+rVV10", "starting_structure": "a measured one from the Crystallography Open Database"}, "values": {"gap_slope_with_pressure_meV_per_GPa": -67.8, "gap_slope_with_log_volume_eV": 1.4, "least_direct_gap_slope_with_log_volume_eV": 1.01, "hydrostatic_bulk_modulus_GPa": 20.7}, "ground_state": {"method": "r²SCAN+rVV10", "program": "dft", "energy_above_hull_meV_per_atom": 294, "band_gap_eV": 2.7, "magnetic_order": "none"}, "notes_on_the_results": {"notes": ["With 2% less and more volume (steps of 0.02 in ln V), and the shape and atoms relaxed, the pressure changes by +0.45 and −0.38 GPa, which is a bulk modulus of 20.7 GPa. Each 1% of volume changes a by 0.16%, b by 0.71% and c by 0.16%, and the angles too.", "The r²SCAN+rVV10 gap changes by −29 meV when squeezed and by +28 meV when stretched, so dE/d ln V is 1.40 eV and dE/dP is −67.8 meV per GPa.", "The least direct gap changes by −21 meV when squeezed and by +20 meV when stretched, so its dE/d ln V is 1.01 eV and its dE/dP is −49.0 meV per GPa.", "The remaining notes are on the crystal's structure and ground state.", "Its volume ends 6% smaller than in the measured structure from which it began. The calculation leaves out thermal and zero-point expansion."]}, "run_times": {"this_property": ["r²SCAN+rVV10 relaxation in a fixed cell, 9 runs (48 atoms, 88 k-points): from 25 s (5 steps) to 2.5 min (10 steps) on 16 vCPUs, summing to 11 min.", "r²SCAN+rVV10 single point with band energies, 3 runs (48 atoms, 24 k-points, bands at 58 k-points): 11 to 32 s each on 16 vCPUs, summing to 60 s.", "Together these used 3.1 vCPU-hours."]}}